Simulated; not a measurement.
{"formula": "Cs2ZnH4", "space_group": "Pnma", "property": "phonon spectrum", "method": {"name": "harmonic phonons by finite displacements in r²SCAN", "program": "The DFT code for the forces and phonopy 4.13 for the interpolation, with our own scripts for the force constants and sums", "known_error": "In our tests of r²SCAN on insulators without moments, the highest optical frequency at Γ, without any longitudinal shift, was typically 1.3% from the measured one (91 crystals) and the entropy at 298 K 1.2% (62), with nine in ten within about 6 and 4%, but one soft polar mode was 30% too low."}, "notes": ["The force constants are from frozen waves at 8 distinct wavevectors, on a superlattice that is at least 12 Å across.", "The LO–TO splitting is from Born charges and ε∞ found by perturbation theory with r²SCAN.", "The sums over the modes are given whether or not the crystal survives to each temperature, and leave out anharmonicity and thermal expansion.", "An instability between the calculated wavevectors could be missed, as could a weak one to a uniform strain.", "The Debye temperature is that of a Debye spectrum with the same mean frequency, and can lie far from the usual one, which rests on the sound waves.", "The dispersion's lines are in the reciprocal axes of the conventional cell, and run from Γ up to the wave that doubles the primitive cell. A point with * is interpolated, which is least sure for the lowest branches, and can make a real mode imaginary. At ζ = 0 the longitudinal modes have their shift for that direction.", "Wavevectors q are in the reciprocal axes of the conventional cell.", "The remaining notes are on the crystal's structure and ground state.", "The gap in r²SCAN is typically 20 to 30% too narrow, by our tests."], "structure": {"cell": {"a": 8.596, "b": 6.292, "c": 11.057}, "sites": [["Cs", "4c", 0.0169, 0.25, 0.1841], ["Cs", "4c", 0.3408, 0.25, 0.9042], ["Zn", "4c", 0.2539, 0.25, 0.5846], ["H", "4c", 0.194, 0.25, 0.4423], ["H", "4c", 0.4452, 0.25, 0.5952], ["H", "8d", 0.184, 0.0356, 0.6512]], "relaxed_in": "r²SCAN", "starting_structure": "a calculated one from the Materials Project"}, "values": {"has_imaginary_modes": false, "highest_frequency_cm-1": 1530, "optical_frequencies_at_gamma_cm-1": [38, 39, 43, 43, 44, 44, 47, 48, 48, 52, 52, 53, 55, 55, 57, 58, 60, 60, 62, 66, 71, 94, 95, 95, 96, 98, 99, 100, 103, 103, 104, 106, 110, 321, 326, 332, 342, 347, 354, 354, 357, 358, 362, 364, 371, 612, 630, 635, 637, 637, 646, 647, 648, 662, 668, 695, 701, 705, 705, 708, 709, 710, 712, 720, 726, 1421, 1429, 1430, 1433, 1436, 1442, 1448, 1448, 1450, 1451, 1451, 1466, 1525, 1527, 1527, 1530], "frequencies_at_zone_boundary_cm-1": {"q = (0, 0, 1/2)": [23, 23, 24, 24, 38, 38, 45, 45, 46, 46, 48, 48, 51, 51, 54, 54, 56, 56, 57, 57, 59, 59, 70, 70, 94, 94, 98, 98, 99, 99, 101, 101, 104, 104, 119, 119, 329, 329, 334, 334, 348, 348, 357, 357, 364, 364, 365, 365, 633, 633, 638, 638, 648, 648, 651, 651, 684, 684, 698, 698, 705, 705, 711, 711, 719, 719, 727, 727, 1424, 1424, 1436, 1436, 1444, 1444, 1448, 1448, 1451, 1451, 1472, 1472, 1527, 1527, 1529, 1529], "q = (1/2, 0, 1/2)": [28, 28, 35, 35, 35, 35, 36, 36, 47, 47, 48, 48, 54, 54, 56, 56, 57, 57, 57, 57, 60, 60, 62, 62, 95, 95, 97, 97, 97, 97, 102, 102, 112, 112, 112, 112, 332, 332, 334, 334, 349, 349, 356, 356, 365, 365, 368, 368, 628, 628, 636, 636, 636, 636, 644, 644, 687, 687, 703, 703, 707, 707, 710, 710, 733, 733, 736, 736, 1425, 1425, 1434, 1434, 1449, 1449, 1450, 1450, 1460, 1460, 1461, 1461, 1527, 1527, 1530, 1530], "q = (1/2, 0, 0)": [29, 29, 29, 29, 36, 36, 43, 43, 46, 46, 48, 48, 49, 49, 50, 50, 57, 57, 59, 59, 60, 60, 70, 70, 95, 95, 97, 97, 98, 98, 102, 102, 106, 106, 117, 117, 324, 324, 341, 341, 351, 351, 354, 354, 365, 365, 369, 369, 623, 623, 636, 636, 641, 641, 644, 644, 684, 684, 706, 706, 706, 706, 710, 710, 729, 729, 739, 739, 1424, 1424, 1436, 1436, 1449, 1449, 1450, 1450, 1455, 1455, 1466, 1466, 1527, 1527, 1530, 1530], "q = (1/2, 1/2, 0)": [36, 36, 36, 36, 44, 44, 44, 44, 48, 48, 48, 48, 51, 51, 51, 51, 60, 60, 60, 60, 69, 69, 69, 69, 97, 97, 97, 97, 99, 99, 99, 99, 107, 107, 107, 107, 349, 349, 349, 349, 361, 361, 361, 361, 365, 365, 365, 365, 633, 633, 633, 633, 647, 647, 647, 647, 701, 701, 701, 701, 708, 708, 708, 708, 735, 735, 735, 735, 1425, 1425, 1425, 1425, 1439, 1439, 1439, 1439, 1476, 1476, 1476, 1476, 1526, 1526, 1526, 1526], "q = (0, 1/2, 0)": [36, 36, 38, 38, 44, 44, 44, 44, 47, 47, 48, 48, 52, 52, 53, 53, 59, 59, 60, 60, 63, 63, 67, 67, 96, 96, 96, 96, 100, 100, 103, 103, 104, 104, 106, 106, 344, 344, 345, 345, 352, 352, 357, 357, 369, 369, 376, 376, 623, 623, 640, 640, 657, 657, 662, 662, 678, 678, 689, 689, 707, 707, 718, 718, 731, 731, 732, 732, 1424, 1424, 1424, 1424, 1433, 1433, 1439, 1439, 1462, 1462, 1494, 1494, 1524, 1524, 1525, 1525], "q = (1/2, 1/2, 1/2)": [37, 37, 37, 37, 43, 43, 43, 43, 46, 46, 46, 46, 52, 52, 52, 52, 60, 60, 60, 60, 69, 69, 69, 69, 97, 97, 97, 97, 99, 99, 99, 99, 107, 107, 107, 107, 348, 348, 348, 348, 362, 362, 362, 362, 365, 365, 365, 365, 630, 630, 630, 630, 646, 646, 646, 646, 701, 701, 701, 701, 710, 710, 710, 710, 736, 736, 736, 736, 1424, 1424, 1424, 1424, 1440, 1440, 1440, 1440, 1477, 1477, 1477, 1477, 1526, 1526, 1526, 1526], "q = (0, 1/2, 1/2)": [40, 40, 40, 40, 41, 41, 43, 43, 46, 46, 48, 48, 52, 52, 55, 55, 55, 55, 61, 61, 63, 63, 66, 66, 94, 94, 96, 96, 101, 101, 102, 102, 106, 106, 106, 106, 341, 341, 346, 346, 352, 352, 359, 359, 366, 366, 377, 377, 623, 623, 637, 637, 658, 658, 659, 659, 674, 674, 700, 700, 702, 702, 721, 721, 730, 730, 733, 733, 1423, 1423, 1424, 1424, 1436, 1436, 1438, 1438, 1462, 1462, 1493, 1493, 1524, 1524, 1526, 1526]}, "dispersion_cm-1": {"(ζ, 0, 0)": {"ζ = 0": [0, 0, 0, 38, 39, 43, 43, 44, 44, 47, 48, 49, 52, 52, 53, 55, 55, 57, 58, 60, 61, 62, 66, 71, 94, 95, 95, 96, 98, 99, 103, 103, 104, 106, 108, 124, 321, 326, 332, 342, 347, 354, 354, 357, 358, 362, 364, 372, 612, 630, 637, 637, 646, 647, 648, 663, 668, 695, 697, 705, 705, 708, 709, 710, 712, 720, 726, 753, 1421, 1429, 1430, 1436, 1442, 1448, 1448, 1450, 1451, 1451, 1465, 1480, 1525, 1527, 1527, 1530], "ζ = 1/4*": [15, 16, 22, 37, 38, 39, 44, 44, 44, 45, 47, 48, 50, 51, 51, 55, 58, 58, 58, 60, 61, 64, 65, 69, 94, 95, 96, 97, 98, 98, 102, 103, 105, 108, 110, 122, 322, 325, 335, 342, 348, 353, 354, 354, 363, 363, 365, 371, 615, 632, 632, 637, 638, 646, 647, 657, 676, 690, 701, 706, 706, 708, 710, 711, 720, 725, 729, 750, 1422, 1427, 1433, 1437, 1447, 1448, 1449, 1450, 1451, 1454, 1462, 1476, 1526, 1527, 1528, 1530], "ζ = 1/2": [29, 29, 29, 29, 36, 36, 43, 43, 46, 46, 48, 48, 49, 49, 50, 50, 57, 57, 59, 59, 60, 60, 70, 70, 95, 95, 97, 97, 98, 98, 102, 102, 106, 106, 117, 117, 324, 324, 341, 341, 351, 351, 354, 354, 365, 365, 369, 369, 623, 623, 636, 636, 641, 641, 644, 644, 684, 684, 706, 706, 706, 706, 710, 710, 729, 729, 739, 739, 1424, 1424, 1436, 1436, 1449, 1449, 1450, 1450, 1455, 1455, 1466, 1466, 1527, 1527, 1530, 1530]}, "(0, ζ, 0)": {"ζ = 0": [0, 0, 0, 38, 39, 43, 43, 44, 44, 47, 48, 48, 52, 52, 53, 55, 55, 57, 58, 60, 60, 62, 66, 71, 94, 95, 96, 98, 99, 100, 103, 103, 104, 106, 110, 121, 321, 327, 332, 342, 347, 354, 354, 357, 358, 362, 364, 371, 612, 635, 637, 637, 646, 647, 648, 663, 668, 695, 701, 702, 705, 708, 709, 710, 712, 720, 726, 743, 1421, 1429, 1430, 1433, 1436, 1442, 1448, 1450, 1451, 1451, 1466, 1496, 1525, 1527, 1527, 1530], "ζ = 1/4*": [21, 21, 35, 40, 41, 42, 43, 44, 45, 48, 49, 49, 51, 52, 53, 53, 55, 58, 59, 59, 60, 65, 68, 70, 94, 97, 97, 97, 99, 99, 101, 103, 104, 105, 107, 117, 334, 336, 341, 345, 348, 350, 353, 362, 363, 366, 366, 376, 615, 632, 637, 638, 649, 661, 662, 663, 673, 684, 685, 692, 705, 708, 713, 718, 722, 725, 728, 740, 1421, 1426, 1427, 1431, 1435, 1437, 1438, 1444, 1459, 1459, 1481, 1497, 1525, 1526, 1526, 1527], "ζ = 1/2": [36, 36, 38, 38, 44, 44, 44, 44, 47, 47, 48, 48, 52, 52, 53, 53, 59, 59, 60, 60, 63, 63, 67, 67, 96, 96, 96, 96, 100, 100, 103, 103, 104, 104, 106, 106, 344, 344, 345, 345, 352, 352, 357, 357, 369, 369, 376, 376, 623, 623, 640, 640, 657, 657, 662, 662, 678, 678, 689, 689, 707, 707, 718, 718, 731, 731, 732, 732, 1424, 1424, 1424, 1424, 1433, 1433, 1439, 1439, 1462, 1462, 1494, 1494, 1524, 1524, 1525, 1525]}, "(0, 0, ζ)": {"ζ = 0": [0, 0, 0, 38, 39, 43, 43, 44, 44, 47, 48, 48, 52, 52, 53, 55, 55, 57, 58, 60, 60, 62, 66, 71, 94, 95, 96, 98, 99, 100, 100, 103, 103, 106, 110, 124, 321, 326, 332, 342, 347, 354, 354, 357, 358, 362, 364, 371, 630, 635, 637, 637, 646, 647, 648, 663, 668, 695, 701, 705, 705, 708, 709, 710, 712, 720, 722, 731, 1421, 1429, 1433, 1436, 1441, 1448, 1448, 1450, 1451, 1451, 1466, 1476, 1525, 1527, 1529, 1530], "ζ = 1/4*": [12, 12, 20, 32, 34, 43, 44, 45, 46, 47, 49, 50, 50, 52, 53, 54, 55, 56, 57, 58, 59, 61, 68, 71, 94, 95, 97, 98, 98, 100, 100, 102, 104, 105, 113, 123, 324, 329, 332, 340, 347, 352, 355, 358, 359, 363, 365, 369, 631, 636, 636, 639, 646, 647, 648, 659, 673, 696, 696, 702, 705, 705, 711, 712, 714, 721, 723, 730, 1422, 1427, 1435, 1437, 1442, 1448, 1448, 1448, 1451, 1451, 1468, 1475, 1526, 1527, 1529, 1530], "ζ = 1/2": [23, 23, 24, 24, 38, 38, 45, 45, 46, 46, 48, 48, 51, 51, 54, 54, 56, 56, 57, 57, 59, 59, 70, 70, 94, 94, 98, 98, 99, 99, 101, 101, 104, 104, 119, 119, 329, 329, 334, 334, 348, 348, 357, 357, 364, 364, 365, 365, 633, 633, 638, 638, 648, 648, 651, 651, 684, 684, 698, 698, 705, 705, 711, 711, 719, 719, 727, 727, 1424, 1424, 1436, 1436, 1444, 1444, 1448, 1448, 1451, 1451, 1472, 1472, 1527, 1527, 1529, 1529]}}, "density_of_states": {"bin_width_cm-1": 100, "percent_of_modes": [36, 7, 0, 14, 0, 0, 14, 10, 0, 0, 0, 0, 0, 0, 14, 5]}, "mean_frequency_cm-1": 521, "mean_frequency_by_element_cm-1": {"Cs": 54, "Zn": 124, "H": 854}, "debye_temperature_of_the_mean_frequency_K": 1000, "widest_gap_cm-1": 668, "branch_groups": [{"branches": 24, "range_cm-1": [0, 71], "kinetic_energy_percent": {"Cs": 93}}, {"branches": 12, "range_cm-1": [94, 124], "kinetic_energy_percent": {"Zn": 83, "Cs": 14}}, {"branches": 12, "range_cm-1": [321, 377], "kinetic_energy_percent": {"H": 100}}, {"branches": 20, "range_cm-1": [612, 753], "kinetic_energy_percent": {"H": 98}}, {"branches": 12, "range_cm-1": [1421, 1497], "kinetic_energy_percent": {"H": 99}}, {"branches": 4, "range_cm-1": [1524, 1530], "kinetic_energy_percent": {"H": 100}}], "zero_point_energy_meV_per_atom": 96.9, "vibrational_free_energy_meV_per_atom": {"50 K": 96, "100 K": 91, "200 K": 73, "298 K": 49, "600 K": -57, "1000 K": -247}, "vibrational_entropy_J_per_K_mol_atoms": {"50 K": 6.3, "100 K": 12.6, "200 K": 20.9, "298 K": 26.8, "600 K": 39.7, "1000 K": 50.9}, "isochoric_heat_capacity_J_per_K_mol_atoms": {"50 K": 7.8, "100 K": 10.4, "200 K": 13.7, "298 K": 16.2, "600 K": 20.6, "1000 K": 23.0}, "isochoric_specific_heat_at_298_K_J_per_g_K": 0.338, "mean_on_site_force_constant_N_per_m": {"Cs": 26, "Zn": 166, "H": 56}, "rms_displacement_along_one_axis_at_298_K_Å": {"Cs": 0.165, "Zn": 0.145, "H": 0.221}, "rms_displacement_along_one_axis_at_0_K_Å": {"Cs": 0.051, "Zn": 0.055, "H": 0.167}, "rms_displacement_by_axis_at_298_K_Å": {"Cs": {"a": 0.171, "b": 0.162, "c": 0.163}, "Zn": {"a": 0.151, "b": 0.142, "c": 0.142}, "H": {"a": 0.221, "b": 0.22, "c": 0.224}}}, "ground_state": {"method": "r²SCAN", "program": "dft", "energy_above_hull_meV_per_atom": 0, "magnetic_order": "none"}, "notes_on_the_results": {"notes": ["The optical frequencies at Γ are without the shift of the longitudinal modes, which takes none above the highest.", "The zone's boundary is listed only where a wave doubles the cell. The softest mode there has 82% of its kinetic energy on Cs and 17% on Zn, and moves the atoms mostly along a. Cs moves furthest."]}, "run_times": {"this_property": ["r²SCAN single point (28 atoms, 32 k-points): 26 s on 4 vCPUs (AMD EPYC).", "r²SCAN single point, 109 runs: from 10 s (28 atoms, 32 k-points) to 27 s (56 atoms, 16 k-points) on 16 vCPUs (AMD EPYC), summing to 34 min.", "r²SCAN DFPT permittivity and Born charges with their ground state (28 atoms, 16 k-points, further k-points of its own for the field's response): 29 s on 16 vCPUs (AMD EPYC).", "phonopy, phonon spectrum and thermal properties from given force constants (28 atoms): 6 s on 4 vCPUs (AMD EPYC).", "phonopy, phonon density of states from given force constants (28 atoms): 3 s on 4 vCPUs (AMD EPYC).", "phonopy, phonon dispersion from given force constants (28 atoms): 3 s on 4 vCPUs (AMD EPYC).", "Together these used 9.2 vCPU-hours."]}}